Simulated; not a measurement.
{"formula": "C20H18FeO", "space_group": "P2_1", "property": "spin–orbit splittings at the band edges", "method": {"name": "r²SCAN with spin–orbit coupling", "program": "dft", "known_error": "In our tests on 11 semiconductors with no atom heavier than tellurium, r²SCAN's split-off energies were typically 5% under the measured ones (in Carrier and Wei, arXiv:cond-mat/0403409), while its gaps are usually too narrow, and its spin splittings have had only one test against measurement (Sakano et al., arXiv:1205.3005)."}, "notes": ["The bands, and so the gap, were made self-consistent with spin–orbit coupling, with no atom moved.", "Coordinates of k are in the reciprocal axes of the conventional cell.", "The remaining notes are on the crystal's structure and ground state.", "In a crystal of molecules, the gap in r²SCAN+rVV10 was typically 35 to 45% narrower than by G₀W₀ in our tests."], "values": {"r²SCAN_gap_without_the_coupling_eV": 2.66, "r²SCAN_gap_with_the_coupling_eV": 2.63, "valence_top_at": "near k = (0.5, 0.17, −0.5)", "conduction_bottom_at": "zone-boundary point k = (0.5, 0, −0.5)", "valence_spin_splitting_meV": 6, "valence_spin_splitting_coefficient_α_eV_Å": "under 0.05", "conduction_spin_splitting_meV": 0, "conduction_spin_splitting_coefficient_α_eV_Å": "under 0.05"}, "structure": {"cell": {"a": 7.257, "b": 10.399, "c": 9.671, "beta": 99.86}, "sites": [["Fe", "2a", 0.237, -0.001, 0.4242], ["H", "2a", 0.0433, 0.2009, 0.1312], ["H", "2a", 0.0664, 0.4638, 0.4404], ["H", "2a", 0.124, 0.574, 0.6957], ["H", "2a", 0.0889, 0.9473, 0.1427], ["H", "2a", 0.1006, 0.1659, 0.869], ["H", "2a", 0.181, 0.7702, 0.5583], ["H", "2a", 0.229, 0.5926, 0.1673], ["H", "2a", 0.2295, 0.2656, 0.3921], ["H", "2a", 0.2378, 0.1639, 0.6481], ["H", "2a", 0.3009, 0.3609, 0.1649], ["H", "2a", 0.268, 0.6507, 0.9329], ["H", "2a", 0.2797, 0.7618, 0.3031], ["H", "2a", 0.2913, 0.3401, 0.7979], ["H", "2a", 0.3578, 1.0069, 0.9065], ["H", "2a", 0.3432, 0.1532, 0.1466], ["H", "2a", 0.3882, 0.4385, 0.5646], ["H", "2a", 0.4699, 0.5425, 0.8187], ["H", "2a", 0.4736, 0.961, 0.6754], ["C", "2a", -0.007, 0.9319, 0.4703], ["C", "2a", 0.0124, 0.303, 0.1304], ["C", "2a", 0.0364, 0.491, 0.6654], ["C", "2a", 0.0692, 0.064, 0.869], ["C", "2a", 0.077, 0.9247, 0.2499], ["C", "2a", 0.1161, 0.5231, 0.1504], ["C", "2a", 0.1233, 0.8292, 0.4695], ["C", "2a", 0.1568, 0.3926, 0.15], ["C", "2a", 0.173, 0.8435, 0.8902], ["C", "2a", 0.1757, 0.825, 0.3338], ["C", "2a", 0.2135, 0.9746, 0.8897], ["C", "2a", 0.3158, 0.1861, 0.4359], ["C", "2a", 0.3275, 0.7443, 0.9101], ["C", "2a", 0.3224, 0.1333, 0.5726], ["C", "2a", 0.4016, 0.3101, 0.879], ["C", "2a", 0.4371, 0.1116, 0.3649], ["C", "2a", 0.4479, 0.0264, 0.5875], ["C", "2a", 0.4757, 0.7779, 0.0272], ["C", "2a", 0.4807, 0.5134, 0.5403], ["C", "2a", 0.4719, 0.1304, 0.2194], ["O", "2a", 0.3965, 0.7344, 0.7806]], "relaxed_in": "r²SCAN+rVV10", "starting_structure": "a measured one from the Crystallography Open Database"}, "ground_state": {"method": "r²SCAN+rVV10", "program": "dft", "energy_above_hull_meV_per_atom": 252, "magnetic_order": "none"}, "notes_on_the_results": {"notes": ["Without the coupling, the valence edge at the zone-boundary point k = (0.5, 0, −0.5) has three levels within 45 meV. With it, the second pair of levels there lies 25 meV lower than the first, and the third 101 meV lower. The closest fit to one threefold level has a split-off energy of 83 meV. That doesn't count as a value, since without the coupling another level lies only 26 meV beyond them, and may be among those pairs.", "Without the coupling, the conduction edge at the zone-boundary point k = (0.5, 0, −0.5) has three levels within 254 meV. With it, the second pair of levels there lies 115 meV higher than the first, and the third 254 meV higher. The closest fit to one threefold level has a split-off energy of under 1 meV. That doesn't count as a value, since unrelated levels can fit so small an energy by chance.", "Spins at the valence edge: the band's two branches lie 5.9 meV apart. The edge lies 0.101 Å⁻¹ from the zone-boundary point k = (0.5, 0, −0.5), where time reversal makes them meet, and 1.7 meV higher than the band there. Near that point they have no splitting that is linear in k, or one with a coefficient under 0.05 eV Å. The fit gives about 0.030, which is too small to be resolved here.", "Spins at the conduction edge: the band's two branches lie within 1 meV of each other. Near the zone-boundary point k = (0.5, 0, −0.5) they have no splitting that is linear in k, or one with a coefficient under 0.05 eV Å. The fit gives about 0.006, which is too small to be resolved here.", "The remaining notes are on the crystal's structure and ground state.", "Its volume ends 7% smaller than in the measured structure from which it began. The calculation leaves out thermal and zero-point expansion."]}, "run_times": {"this_property": ["r²SCAN single point, 2 runs (80 atoms): 29 s (16 k-points) and 50 s (60 k-points) on 16 vCPUs (Intel Xeon).", "r²SCAN single point with band energies, 3 runs (80 atoms, 16 k-points): from 25 s (bands at 20 k-points) to 32 s (bands at 58 k-points) on 16 vCPUs (AMD EPYC), summing to 83 s.", "r²SCAN+SOC single point with band energies (80 atoms, 16 k-points, with a search for the band edges over many further k-points): 2.9 min on 16 vCPUs (AMD EPYC).", "Together these used 90 vCPU-minutes."]}}